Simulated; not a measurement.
{"formula": "CaBi2O6", "space_group": "P4_2/mnm", "property": "relaxed structure and formation energy", "method": {"name": "r²SCAN", "program": "dft", "known_error": "On oxides and halides in our tests, it missed measured formation enthalpies by 0.07 eV per atom and volumes by 1% on average. Its competing phases and elements may have used any of our builds. Put on one zero, their energies agreed within 0.13 meV per atom in nine of ten, but about one magnetic run in fifty ended in another state."}, "notes": ["A learned potential took the relaxation's first steps, and DFT finished it. No distortion of lower symmetry was looked for, except any that an order of spins or orbitals brings, so the crystal may be unstable against one.", "The values with spin–orbit coupling rest on a further run, with no atom moved. All the others leave it out. In our tests on four compounds of Pb, formation energies lay 0.12 eV per atom below measured enthalpies on average without the coupling, and 0.03 below with it.", "The hull is built from a list of measured and predicted phases of these elements, in the same method. Most of those were relaxed by a learned potential and then loosely by DFT, which in a few left the potential's cell as it was.", "Without spin–orbit coupling, which lowers free atoms of Tl, Pb, Bi and Po, the cohesive energy is too high.", "A label such as O1 counts that element's sites, in the structure's order.", "The formation energy is relative to fcc Ca, rhombohedral Bi and O₂ molecules.", "Its two gaps alone don't show whether spin–orbit coupling has inverted the bands."], "caution": "Some of these results are doubtful; see the notes after them.", "values": {"formation_energy_eV_per_atom": -1.451, "energy_above_hull_meV_per_atom": 55, "cohesive_energy_eV_per_atom": 4.08, "band_gap_eV": 0.09, "gap_is_direct": true, "least_direct_gap_eV": 0.09, "density_g_per_cm3": 7.24, "volume_Å3_per_atom": 14.11, "magnetic_order": "none", "formation_energy_with_spin_orbit_eV_per_atom": -1.345, "band_gap_with_spin_orbit_eV": 0.12, "least_direct_gap_with_spin_orbit_eV": 0.12, "dimensions_of_bonding": 3, "is_polar": false, "nearest_neighbours_Å": {"Bi–O": 2.12, "Ca–O": 2.25}, "neighbours": {"Ca": "6 O (2 at 2.25 and 4 at 2.30 Å) [CaO₆ octahedron, angles 77 to 103°]", "Bi": "6 O (4 at 2.12 and 2 at 2.13 Å) [BiO₆ octahedron, angles 75 to 100°]", "O1": "2 Bi at 2.13 Å and 1 Ca at 2.25 Å", "O2": "2 Bi at 2.12 Å and 1 Ca at 2.30 Å"}, "shortest_distances_of_other_pairs_Å": {"Ca–Bi": 3.37, "Bi–Bi": 3.38}, "lowest_mixture_of_other_formulas": [{"formula": "Ca2Bi2O7", "space_group": "Imma", "share_of_atoms": 0.611, "formation_energy_eV_per_atom": -1.86, "structure_is_by_analogy": true}, {"formula": "BiO2", "space_group": "C2/c", "share_of_atoms": 0.333, "formation_energy_eV_per_atom": -1.1, "structure_is_from": "the Materials Project"}, {"formula": "O2", "space_group": "C2/m", "share_of_atoms": 0.056, "formation_energy_eV_per_atom": -0.028, "structure_is_from": "the Materials Project"}], "energy_above_that_mixture_meV_per_atom": 55}, "structure": {"cell": {"a": 5.013, "c": 10.111}, "sites": [["Ca", "2a", 0, 0, 0], ["Bi", "4e", 0, 0, 0.3328], ["O", "4f", 0.3178, 0.3178, 0], ["O", "8j", 0.2979, 0.2979, 0.3214]], "relaxed_in": "r²SCAN", "before_relaxation": {"source": "a guess, made by putting other elements into another crystal's structure, and relaxing or resizing it with learned potentials", "space_group": "P4_2/mnm", "cell": {"a": 5.015, "c": 10.1}, "sites": [["Ca", "2a", 0, 0, 0], ["Bi", "4e", 0, 0, 0.3325], ["O", "4f", 0.318, 0.318, 0], ["O", "8j", 0.2986, 0.2986, 0.3218]]}}, "notes_on_the_results": {"notes": ["With a gap as narrow as this crystal's, r²SCAN can put the wrong valley lowest, as it does in Ge.", "Through its 6 O, Ca shares edges with 2 Bi, and corners with 8 Bi. Through its 6 O, Bi shares edges with 1 Ca and 1 Bi, and corners with 4 Ca and 4 Bi (Bi–O–Bi 136°).", "Another structure of this formula, one built by analogy with a form of SrBi₂O₆, in space group P-31m, lies 27 meV per atom below the crystal. That structure has a formation energy of −1.477 eV per atom and 14.7 Å³ per atom, and is listed with 9 atoms in its primitive cell. On its own mesh of k-points, that structure's gap is 1.6 eV in r²SCAN.", "The relaxed crystal is itself among the listed phases, one built by analogy with a form of Bi₂MgO₆.", "No moments survive from a start with parallel spins.", "The band gap is direct, at Γ.", "In r²SCAN, a gap as narrow as this crystal's is often half the real one, or less."]}, "run_times": {"relaxation_and_ground_state": ["The learned potential PET-MAD, first guess at the structure, which DFT may not use (18 atoms): 11 s on 4 vCPUs (Intel Xeon).", "r²SCAN single point, 4 runs (18 atoms): from 8 s (64 k-points, light settings) to 16 s (64 k-points, spin-polarised, light settings) on 4 vCPUs (AMD EPYC), summing to 51 s.", "r²SCAN single point (18 atoms, 384 k-points): 9 s on 16 vCPUs (AMD EPYC).", "r²SCAN relaxation (18 atoms, 144 k-points, 5 steps): 8 s on 16 vCPUs (AMD EPYC).", "r²SCAN single point with band energies (18 atoms, 192 k-points, bands at 101 k-points): 13 s on 16 vCPUs (AMD EPYC).", "r²SCAN single point with band energies (18 atoms, 192 k-points, bands at 3 k-points): 17 s on 4 vCPUs (AMD EPYC).", "r²SCAN+SOC single point with band energies, 2 runs (18 atoms, 100 k-points): 13 s (bands at 9 k-points) and 26 s (with a search for the band edges over many further k-points) on 16 vCPUs (AMD EPYC).", "Together these used 24 vCPU-minutes."]}}